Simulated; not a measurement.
{"formula": "In2WO4", "space_group": "P-3m1", "property": "Bader charges", "method": {"name": "r²SCAN+U (U = 3 eV on W), with Bader's analysis of the density", "program": "our DFT code", "known_error": "In our tests on over 100 crystals, our DFT code's and VASP's mean charges of an element differed by 0.01 e in the median, and by about 0.3 e at most, in perchlorates, where our DFT code's match a calculation with all the electrons."}, "notes": ["Sites are numbered by element in the order of the structure's list, and are given only where an element's atoms differ by 0.05 e or more.", "A Bader charge is not an oxidation state: in a salt it's usually smaller, and in an alloy it also counts how the atoms share the space.", "Our own script averages the atoms' charges, and gives any maximum of the density on a bond between two like atoms of a non-metal or metalloid to those atoms.", "The values leave out spin–orbit coupling.", "The remaining notes are on the crystal's structure and ground state.", "In our tests on oxides, the gap in r²SCAN with a U missed measured ones by 0.5 eV on average, and was about as often too wide as too narrow."], "caution": "The crystal's structure or ground state is in some doubt; see the notes after the results.", "structure": {"cell": {"a": 6.162, "c": 8.229}, "sites": [["In", "1a", 0, 0, 0], ["In", "1b", 0, 0, 0.5], ["In", "2d", "1/3", "2/3", 0.1839], ["W", "2d", "1/3", "2/3", 0.6731], ["O", "2d", "1/3", "2/3", 0.454], ["O", "6i", 0.1766, 0.8234, 0.7461]], "relaxed_in": "r²SCAN+U (U = 3 eV on W)", "starting_structure": "a guess, made by putting other elements into another crystal's structure, and relaxing or resizing it with learned potentials"}, "values": {"mean_charges_e": {"In": 0.87, "W": 2.93, "O": -1.17}, "charges_of_unlike_sites_e": {"In1": 0.87, "In2": 0.93, "In3": 0.84}, "mean_basin_volumes_Å3": {"In": 28.2, "W": 11.4, "O": 16.9}}, "ground_state": {"method": "r²SCAN+U", "program": "our DFT code", "energy_above_hull_meV_per_atom": 228, "magnetic_order": "none"}, "notes_on_the_results": {"notes": ["The remaining notes are on the crystal's structure and ground state.", "The lowest calculated mixture of competing phases rests on the fitted energy of W, with which that metal's compounds are usually off by 0.1 eV for each of its atoms, and seldom by over 0.3. Alloys and other metal-rich compounds of W are left out in r²SCAN+U, and one of them might lower the mixture."]}, "run_times": {"this_property": ["Our DFT code, r²SCAN+U single point with Bader charges (14 atoms, 144 k-points): 16 s on 4 vCPUs (AMD EPYC)."]}}